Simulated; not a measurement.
{"formula": "Ca2Cu3Zn4Al", "space_group": "P-4m2", "property": "plasma frequency and Fermi velocity", "method": {"name": "r²SCAN", "program": "The DFT code and BoltzTraP2 26.3.1", "known_error": "In our tests on 28 metals, its plasma frequencies missed the measured ones by 13% in the median and were mostly too high, most of all in the magnets Fe and FeSn, at 1.7 and 2.6 times the measured."}, "notes": ["BoltzTraP2 interpolated the bands from 1887 irreducible k-points. The sums over the Fermi surface are at 300 K, without spin–orbit coupling. The plasma frequency is Drude's, unscreened. All electrons are taken to have one mean free path λ, which isn't calculated. Correlations that make electrons heavier are left out."], "values": {"plasma_frequency_eV": 5.89, "rms_fermi_velocity_1e5_m_per_s": 6.98, "resistivity_times_mean_free_path_1e-16_ohm_m2": 10.7, "lowest_plasma_frequency_eV": 4.63, "highest_plasma_frequency_eV": 6.43, "resistivity_times_mean_free_path_along_best_axis_1e-16_ohm_m2": 8.99, "resistivity_times_mean_free_path_along_worst_axis_1e-16_ohm_m2": 17.1}, "structure": {"cell": {"a": 4.097, "c": 10.54}, "sites": [["Ca", "2g", 0, 0.5, 0.2534], ["Cu", "1a", 0, 0, 0], ["Cu", "2g", 0, 0.5, 0.63], ["Zn", "1c", 0.5, 0.5, 0.5], ["Zn", "1d", 0, 0, 0.5], ["Zn", "2g", 0, 0.5, 0.8602], ["Al", "1b", 0.5, 0.5, 0]], "relaxed_in": "r²SCAN", "starting_structure": "a calculated one from the Alexandria database"}, "ground_state": {"method": "r²SCAN", "program": "dft", "energy_above_hull_meV_per_atom": 86, "magnetic_order": "none"}, "notes_on_the_results": {"notes": ["The plasma frequency is 6.43 eV in the ab plane and 4.63 along c, with a root mean square of 5.89. On their own k-mesh, these sums have 0.48 states per eV and atom at the Fermi level.", "The resistivity times λ is 8.99 × 10⁻¹⁶ Ω m² in the ab plane and 17.1 along c, with a harmonic mean of 10.7."]}, "run_times": {"this_property": ["r²SCAN single point with band energies (10 atoms, 256 k-points, bands at 50 k-points): 37 s on 4 vCPUs (Intel Xeon).", "r²SCAN single point with band energies, 9 runs (10 atoms, 256 k-points): from 18 s (bands at 126 k-points) to 67 s (bands at 944 k-points) on 16 vCPUs (Intel Xeon), summing to 5.2 min.", "BoltzTraP2, band interpolation and Boltzmann transport, 5 runs (10 atoms): from 8 s (9 bands, 50 irreducible k-points) to 32 s (10 bands, 1,887 irreducible k-points) on 4 vCPUs (AMD EPYC), summing to 79 s.", "Together these used 91 vCPU-minutes."]}}